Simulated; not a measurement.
{"material": "amorphous Ta₄₅Nb₃₁Hf₁₈Al₆ oxide", "family": "amorphous high-κ oxides", "design": {"base": "Ta", "second": "Al", "second_percent": 6, "third": "Nb", "third_percent": 31, "fourth": "Hf", "fourth_percent": 18, "nitrogen": 0}, "nominal_atomic_percent": {"Al": 1.79, "Hf": 5.37, "Nb": 9.25, "O": 70.15, "Ta": 13.43}, "method": "One cell of this glass, which learned potentials quenched from the melt and DFT then relaxed. One cell's values scatter about the glass's. Springs kept the hot anions from pairing. So fast a quench leaves more disorder than a real glass has, and the composition may really crystallise or unmix. VASP then calculated the cells in r²SCAN+rVV10 at one k-point, without spin. A cell counts as relaxed if no force is over 0.15 eV/Å. A learned potential proposes how the ions follow a strain or a field, and directions in which it slides are pinned. That can leave one cell's modulus a fifth too high. The moduli are Voigt's averages, an upper bound. Neighbours are counted within 1.32 times the cation's usual distance to its three nearest anions, and their means are over the cations. The mean bond length averages each kind of bond's median. The formation energy is from the elements' crystals and molecules, whose runs had their own cutoff and k-meshes, with no correction. The electrons' responses are plain r²SCAN's. The spectrum is of independent electrons on a finer mesh, with the empty bands raised by HSE06's shift. Tauc's line is fitted where α is 30,000 to 200,000 per cm, and no gap is given where it ends well below the cells' lowest transitions. The index is at 633 nm, from ε∞ in a finite field, with that spectrum's dispersion.", "check_against_measurements": {"summary": "Against measurements on dense films and bulk glasses of oxides and oxynitrides, this method's mean error, and its root-mean-square error in a change, were: density 1% low and 5% (45 cases); Young's modulus 18% low and 21% (29 cases); index 1% high and 3% (34 cases); dielectric constant κ 3% low and 37% (76 cases); Tauc gap 13% low and 23% (31 cases, and 1 with no value). Over amorphous materials of all sorts, they were 1% high and 2% for 50 bond lengths, and 1% high and 13% for 53 coordination numbers. No formation energy or thermal conductivity was compared.", "properties": {"density": {"bar": "met", "least_change_taken_as_resolved": "12%"}, "Young's modulus": {"bar": "missed, with an error in a change of 21% (23% among films), against a bar of 11% and 64% for predicting no change", "least_change_taken_as_resolved": "26%"}, "refractive index": {"bar": "missed, with an error in a change of 4.1% among films, against a bar of 3.5% and 19% for predicting no change", "least_change_taken_as_resolved": "7%"}, "dielectric constant κ": {"bar": "missed, with an error in a change of 37% (45% among films), against a bar of 15% and 90% for predicting no change", "least_change_taken_as_resolved": "57%"}, "Tauc gap": {"bar": "missed, with an error in a change of 23%, against a bar of 9% and 39% for predicting no change", "least_change_taken_as_resolved": "26%"}, "mean bond length": {"bar": "missed, with an error in a change of 2.7% among films, against a bar of 2% and 22% for predicting no change", "least_change_taken_as_resolved": "4%"}, "mean coordination number": {"bar": "missed, with an error in a change of 13% (15% among films), against a bar of 10% and 69% for predicting no change", "least_change_taken_as_resolved": "17%"}}}, "atoms_in_the_cell": {"Al": 2, "Hf": 5, "Nb": 9, "O": 68, "Ta": 13}, "density_g_per_cm3": 6.337, "youngs_modulus_gpa": 96.56, "mean_coordination": 5.621, "mean_bond_length_angstrom": 1.984, "formation_energy_ev_per_atom": -3.08, "bulk_modulus_gpa": 80.264, "shear_modulus_gpa": 37.153, "failures": [], "structure_from_the_learned_potential": {"cubic_cell_side_angstrom": 11.152, "positions_angstrom": {"Al": [[6.385, 2.218, 0.296], [2.187, 8.315, 3.411]], "Hf": [[9.048, 1.501, 10.143], [8.023, 7.845, 5.786], [3.879, 0.034, 10.634], [6.996, 6.57, 9.72], [8.611, 9.462, 8.732]], "Nb": [[4.415, 3.401, 2.341], [6.11, 1.961, 7.883], [0.071, 6.129, 5.225], [0.646, 3.054, 2.79], [3.305, 0.265, 7.67], [6.477, 4.882, 5.553], [3.831, 7.653, 0.458], [5.278, 8.882, 8.396], [6.996, 6.265, 2.199]], "O": [[0.602, 7.726, 3.901], [1.878, 1.742, 7.197], [10.953, 7.575, 1.405], [7.612, 8.382, 10.61], [2.575, 4.338, 6.168], [4.728, 5.612, 5.622], [8.442, 7.449, 2.136], [8.325, 11.031, 0.09], [6.984, 8.033, 7.944], [5.698, 7.178, 1.225], [6.148, 3.658, 7.016], [2.784, 10.439, 6.092], [5.722, 0.554, 0.261], [8.216, 4.583, 2.319], [2.434, 3.437, 2.129], [0.51, 6.646, 9.005], [4.596, 1.196, 8.991], [4.138, 2.933, 4.175], [5.037, 10.675, 4.081], [8.636, 6.058, 8.771], [7.229, 3.505, 4.484], [6.839, 6.355, 4.071], [5.177, 4.979, 2.517], [3.664, 9.859, 9.028], [4.285, 1.685, 6.59], [2.008, 9.991, 2.997], [9.58, 6.991, 4.629], [1.472, 2.237, 4.425], [0.362, 1.413, 1.956], [0.748, 9.677, 0.201], [2.571, 3.258, 9.845], [2.634, 0.487, 0.894], [8.524, 9.19, 4.147], [10.415, 5.551, 6.794], [6.34, 8.957, 5.293], [11.061, 1.67, 10.205], [4.83, 3.18, 0.171], [6.07, 2.391, 2.146], [7.608, 5.596, 0.235], [9.162, 8.899, 6.937], [2.934, 7.588, 2.018], [10.149, 8.711, 9.727], [7.127, 0.972, 6.93], [7.054, 2.149, 9.65], [3.367, 5.501, 8.437], [8.218, 2.536, 0.844], [3.463, 8.126, 4.562], [5.047, 10.375, 7.066], [9.808, 2.651, 3.462], [2.174, 0.522, 9.278], [6.77, 9.676, 2.094], [10.503, 9.965, 2.519], [7.639, 5.926, 6.431], [1.639, 6.789, 6.159], [0.424, 4.755, 4.113], [3.661, 5.668, 0.192], [5.79, 4.942, 9.443], [7.705, 0.811, 3.634], [10.821, 4.078, 1.485], [4.643, 9.451, 0.314], [5.049, 7.538, 9.703], [6.476, 10.166, 9.325], [2.247, 7.791, 10.592], [10.298, 5.925, 10.814], [0.229, 3.712, 8.355], [4.239, 7.907, 6.99], [9.127, 0.201, 8.708], [9.358, 3.704, 9.969]], "Ta": [[10.377, 5.335, 8.764], [9.256, 4.54, 0.513], [3.309, 6.179, 6.728], [6.808, 9.985, 0.18], [4.357, 9.515, 5.401], [2.853, 2.648, 5.596], [8.056, 2.66, 3.014], [1.231, 2.273, 9.046], [0.282, 7.798, 10.699], [6.962, 10.277, 3.81], [10.043, 8.242, 2.953], [1.058, 10.798, 1.638], [4.086, 4.513, 10.04]]}}, "structure_relaxed_by_dft": {"cubic_cell_side_angstrom": 11.103, "positions_angstrom": {"Al": [[6.365, 2.207, 0.278], [2.177, 8.271, 3.399]], "Hf": [[9.012, 1.489, 10.091], [7.96, 7.777, 5.779], [3.85, 0.048, 10.604], [6.955, 6.525, 9.637], [8.58, 9.429, 8.679]], "Nb": [[4.411, 3.393, 2.334], [6.082, 1.902, 7.818], [0.06, 6.1, 5.204], [0.646, 3.073, 2.776], [3.251, 0.24, 7.64], [6.415, 4.839, 5.517], [3.824, 7.611, 0.445], [5.259, 8.868, 8.372], [6.968, 6.253, 2.205]], "O": [[0.593, 7.705, 3.908], [1.85, 1.707, 7.161], [10.917, 7.579, 1.413], [7.584, 8.344, 10.52], [2.513, 4.339, 6.137], [4.671, 5.581, 5.555], [8.407, 7.436, 2.126], [8.306, 10.971, 0.08], [6.944, 7.99, 7.885], [5.668, 7.201, 1.263], [6.081, 3.589, 6.947], [2.722, 10.32, 6.1], [5.717, 0.544, 0.245], [8.195, 4.577, 2.3], [2.442, 3.437, 2.127], [0.552, 6.572, 8.99], [4.557, 1.178, 8.94], [4.149, 2.968, 4.182], [4.991, 10.63, 4.081], [8.625, 6.092, 8.718], [7.222, 3.5, 4.455], [6.823, 6.359, 4.082], [5.211, 4.961, 2.51], [3.627, 9.81, 8.996], [4.248, 1.639, 6.544], [2.021, 9.963, 3.052], [9.518, 6.933, 4.611], [1.485, 2.197, 4.387], [0.362, 1.434, 1.929], [0.781, 9.661, 0.225], [2.559, 3.243, 9.784], [2.67, 0.508, 0.96], [8.48, 9.14, 4.157], [10.349, 5.49, 6.757], [6.29, 8.907, 5.288], [11.016, 1.66, 10.211], [4.823, 3.162, 0.158], [6.056, 2.372, 2.134], [7.536, 5.589, 0.228], [9.14, 8.837, 6.9], [2.903, 7.562, 1.996], [10.139, 8.705, 9.666], [7.094, 0.914, 6.845], [7.026, 2.118, 9.582], [3.376, 5.489, 8.384], [8.188, 2.526, 0.831], [3.439, 8.002, 4.557], [5.011, 10.337, 7.033], [9.792, 2.656, 3.45], [2.15, 0.505, 9.272], [6.751, 9.658, 2.113], [10.465, 9.963, 2.537], [7.554, 5.865, 6.447], [1.575, 6.81, 6.176], [0.451, 4.737, 4.074], [3.668, 5.638, 0.187], [5.791, 4.876, 9.355], [7.694, 0.819, 3.652], [10.787, 4.076, 1.449], [4.645, 9.414, 0.289], [5.029, 7.49, 9.662], [6.463, 10.143, 9.261], [2.258, 7.798, 10.519], [10.224, 5.958, 10.785], [0.204, 3.66, 8.292], [4.23, 7.883, 6.96], [9.103, 0.223, 8.634], [9.311, 3.71, 9.899]], "Ta": [[10.331, 5.295, 8.713], [9.21, 4.552, 0.505], [3.265, 6.17, 6.674], [6.778, 9.921, 0.202], [4.308, 9.435, 5.38], [2.838, 2.643, 5.568], [8.036, 2.638, 2.991], [1.21, 2.244, 9.009], [0.29, 7.775, 10.651], [6.923, 10.25, 3.839], [9.997, 8.231, 2.967], [1.069, 10.769, 1.678], [4.076, 4.482, 9.969]]}}, "run_times": ["melt and quench on the learned potential PET-MAD-S 1.6 (with VASP's single points, to correct its pressure), 6 runs (97 to 101 atoms): 6,293 to 7,910 s each on 4 vCPUs (AMD EPYC).", "r²SCAN+rVV10 relaxation in VASP, 6 runs (97 to 101 atoms): 368 to 1,012 s each on 16 vCPUs (AMD EPYC, Intel Xeon).", "r²SCAN response to a field in VASP, 4 runs (97 to 101 atoms): 1,106 to 3,997 s each on 16 vCPUs (AMD EPYC, Intel Xeon).", "r²SCAN+rVV10 force constants in VASP, 4 runs (97 to 101 atoms): 606 to 1,126 s each on 16 vCPUs (AMD EPYC).", "r²SCAN+rVV10 elastic constants in VASP, 6 runs (97 to 101 atoms): 772 to 1,915 s each on 16 vCPUs (AMD EPYC, Intel Xeon).", "HSE06 levels in VASP, 4 runs (97 to 101 atoms): 238 to 292 s each on 16 vCPUs (AMD EPYC, Intel Xeon).", "r²SCAN optical spectrum in VASP, 4 runs (97 to 101 atoms): 566 to 871 s each on 16 vCPUs (AMD EPYC, Intel Xeon)."]}